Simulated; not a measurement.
{"formula": "MgTiSn4", "space_group": "I4/mcm", "property": "orbital make-up of the electronic states", "method": {"name": "r²SCAN, with Löwdin's projections of the states", "program": "our DFT code", "known_error": "In our tests on 61 crystals, our DFT code and VASP agreed within 0.05 eV on a centre and 1 point on a share nine times in ten, but another choice of orbitals often changes a share by 10 to 60% of itself, and typically moves a centre by 0.1 eV, or by 0.3 for an early metal's d and 0.7 for a metal's p."}, "notes": ["Our DFT code projects the states on free atoms' orbitals, made orthogonal by Löwdin's method, and our own script averages over energy, so counts and shares are approximate.", "A shell's centre is the mean energy of the middle 80% of its filled states, over all its element's atoms, and its marks are the means around their 10% and 90% points. Its count includes its share of the bonds, so a formally empty shell has one too.", "Energies are from the Fermi level, and states are counted down to −17 eV. A shell may have gaps between its marks, so its centre is a mean and needn't be a level. Weight in a distant band can pull a mark far out, and the centre too.", "Densities of states are of both spins, and are converged to about 5%, except beside narrow peaks and in dips. Those at the Fermi level are averaged over about 0.1 eV, so beside a steep edge they take in its tail.", "The rest of the states lies in shells that aren't named, such as most elements' outer s, or in no orbital, as between the atoms. Most metals' empty p shells aren't projected on, so their neighbours' counts and shares take in part of that weight.", "These states are calculated without spin–orbit coupling, which would split Sn 5p.", "The remaining notes are on the crystal's structure and ground state.", "r²SCAN puts grey tin, the reference for Sn, about 0.1 eV per atom too far below white tin, the metal (against the real difference in Mehl et al., arXiv:2010.07168). So a metal's formation energy can be about 0.1 eV too high for each Sn atom, as our fit to measured intermetallics also finds, with a wide scatter. That changes its energy above the hull only where elemental Sn is a competing phase.", "r²SCAN can give a metal moments that are too large, or that the real one lacks, and can choose the wrong order."], "structure": {"cell": {"a": 6.998, "c": 11.71}, "sites": [["Mg", "4c", 0, 0, 0], ["Ti", "4a", 0, 0, 0.25], ["Sn", "16l", 0.1569, 0.6569, 0.1413]], "relaxed_in": "r²SCAN", "starting_structure": "a calculated one from the Alexandria database"}, "values": {"filled_shells": {"Ti 3d": {"electrons_per_atom": 3.1, "centre_eV": -1.2, "lower_mark_eV": -4.4, "upper_mark_eV": -0.2}, "Sn 5s": {"electrons_per_atom": 1.6, "centre_eV": -6.88, "lower_mark_eV": -9.7, "upper_mark_eV": -2.6}, "Sn 5p": {"electrons_per_atom": 2.7, "centre_eV": -2.7, "lower_mark_eV": -7.3, "upper_mark_eV": -0.5}}, "states_at_the_fermi_level_per_eV_per_atom": 0.61, "mean_states_per_eV_per_atom_in_ranges_from_the_fermi_level": {"−1.5 to 0 eV": 0.67, "−0.3 to 0 eV": 0.77, "0 to 0.3 eV": 0.58, "0 to 1.5 eV": 0.47}, "shares_at_the_fermi_level_percent": {"Sn 5p": 52, "Ti 3d": 37, "Sn 5s": 5, "the rest": 5}, "states_at_the_fermi_level_per_eV_per_atom_of_its_element": {"Ti 3d": 1.36, "Sn 5s": 0.044, "Sn 5p": 0.48}}, "ground_state": {"method": "r²SCAN", "program": "our DFT code", "energy_above_hull_meV_per_atom": 131, "magnetic_order": "antiferromagnetic"}, "notes_on_the_results": {"notes": ["Within 1.5 eV of the Fermi level the density of states, per eV and atom and averaged over about 0.1 eV, is highest (0.86) at −0.30 eV. Within 1.5 eV of the Fermi level it is lowest (0.12) at +1.35 eV."]}, "run_times": {"this_property": ["Our DFT code, r²SCAN single point with density of states (24 atoms, 75 k-points, 600-point k-mesh for the density of states, spin-polarised): 71 s on 16 vCPUs (AMD EPYC)."]}}